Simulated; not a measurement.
{"material": "amorphous SiO₂/largely crystalline HfO₂ with an oxide layer of 50% Sn and 50% Zr", "family": "dipole layers between amorphous silica and largely crystalline hafnia", "design": {"dopant": "Zr", "codopant": "Sn", "share": 50}, "added_cations_1e14_per_cm2": {"Sn": 3.63, "Zr": 3.63}, "method": "Learned potentials made this structure. NEP89 quenched the two films, and PET-MAD relaxed them, and then, with every mass set to 25 u, melted the middle of the stack at 5000 K, held it at 3200 K for 4.5 ps, cooled it to 1400 K in 9 ps and then to 100 K, and relaxed it. r²SCAN at 500 eV (PAW, Γ point, dipole correction) then relaxed it for up to 12 steps, towards 0.12 eV/Å. Atoms tagged 0 stayed where the potentials put them, and those tagged 2 moved as one body. The undoped stacks' and crystalline oxides' values were calculated beforehand in the DFT code, with the same PAW files. A threshold shift is the vacuum step of a blank, which is the same stack with a layer of HfO₂, less this stack's.", "check_against_measurements": "This method missed its check: for six elements, differences between mean shifts were 0.32 V off, where 0.25 was allowed and predicting no change gives 0.44. That supports a large change's direction, and not its size. The other quantities are unchecked. No measured shift was compared for Sn. No measured shift was compared for Zr.", "limits": "There is no silicon channel, gate metal or fixed charge, and the layer was put at the interface by hand. The potentials have no explicit long-range electrostatics. PET-MAD's energies favour large dipoles more than r²SCAN's do, so it probably exaggerates differences between layers. The slab's free faces can set its gap. The melt's height is fixed by an assumed volume for each oxide, which the added thickness mostly repeats.", "note": "This is one small glass. Its step scatters from glass to glass by 0.6 to 1.2 V, depending on the layer, so only the mean of many is a prediction. A state's shares are as the DFT code divides it among the atoms, and another division would give other shares.", "zero_of_the_shifts": "The blank only adds HfO₂ to HfO₂, which should shift nothing, yet its vacuum step lies 0.26 ± 0.05 V from that of the stack with no layer, for an unknown cause. So the zero of these shifts is unsure by about that much, and those from the blank were mostly more negative than the measured ones. This layer's mean shift is negative from the blank and positive from the stack with no layer, so the calculation doesn't show which way it moves a threshold.", "threshold_shift_of_all_cells_V": {"mean": -0.092, "standard_error": 0.066, "cells": 121, "mean_from_the_stack_with_no_layer": 0.193}, "r2SCAN": {"vacuum_step_hafnia_less_silica_eV": -2.074, "slab_gap_eV": 3.122, "highest_filled_state_shares": {"Si": 0.0, "O": 0.96, "Hf": 0.03, "Zr": 0.01, "Sn": 0.0}, "lowest_empty_state_shares": {"Si": 0.0, "O": 0.54, "Hf": 0.19, "Zr": 0.01, "Sn": 0.26}, "threshold_shift_V": 0.473, "largest_force_left_eV_per_angstrom": 0.117, "dopants": {"Sn": {"effective_coordination_number": 4.95, "oxygen_bond_angstrom": 2.025, "share_of_its_oxygens_on_Si": 0.05, "share_of_its_oxygens_on_Hf": 0.9}, "Zr": {"effective_coordination_number": 5.38, "oxygen_bond_angstrom": 2.085, "share_of_its_oxygens_on_Si": 0.1, "share_of_its_oxygens_on_Hf": 0.9}}, "Si_O_Si_bridges": 45, "oxygens_on_one_Si": 6, "O_O_bonds": 0}, "structure_from_the_learned_potentials": {"cell_angstrom": [10.5, 10.5, 29.0], "elements": "Si Si Si Si O Si O O O O O O O O Si O Si O O O O Si Si O Si O Si Si O Si O Si O O Si O O Si Si O Si O O O Si O Si O O O O O O O O Si O O O Si O O O O O O Si O O O Si O O O O Hf Hf Hf O O Hf O Hf O Hf O O Hf O O Hf Hf O O Hf Hf O O Hf Hf O O O O Hf O O Hf O Hf O O Hf O O O O O O O Hf O O O O Hf Hf O O O O O Hf Hf O O O O O O O O Hf Hf O O O O O Zr O O O Sn O O Sn Zr Sn Sn O O O Zr O O Zr O", "tags": "101101010100101010011001100100000010100100011100110111110010110101011110122222222111122111122121111111221112212121212212111211212211122212122222111111111111111111111111", "positions_angstrom": [[5.557, 10.201, 12.008], [0.029, 0.477, 6.148], [2.293, 2.222, 12.297], [1.263, 1.13, 9.758], [0.359, 4.674, 5.509], [9.218, 2.556, 10.966], [9.82, 3.483, 7.531], [8.594, 1.177, 11.559], [0.684, 6.24, 7.719], [5.182, 9.683, 13.552], [0.181, 1.954, 5.497], [3.672, 9.9, 7.8], [10.152, 7.458, 10.027], [10.15, 7.222, 5.52], [4.498, 3.92, 9.416], [7.643, 7.976, 5.598], [10.303, 6.14, 9.085], [6.54, 6.491, 7.396], [8.519, 3.264, 5.228], [4.683, 10.04, 10.609], [2.607, 6.009, 11.217], [5.299, 6.483, 8.408], [2.772, 0.63, 7.199], [3.794, 2.712, 12.611], [8.368, 10.119, 11.224], [7.267, 3.893, 7.45], [9.726, 9.904, 8.669], [5.285, 2.739, 12.01], [4.418, 3.445, 7.9], [9.18, 8.419, 6.025], [9.658, 9.838, 5.349], [4.358, 3.107, 6.329], [4.987, 6.878, 5.317], [2.139, 1.494, 8.427], [1.878, 4.66, 10.784], [1.559, 10.446, 6.357], [1.155, 7.962, 12.113], [0.732, 6.16, 6.089], [6.57, 6.749, 5.808], [5.196, 8.006, 8.996], [3.713, 6.039, 5.98], [9.44, 8.628, 7.644], [3.912, 6.239, 7.584], [5.271, 2.914, 10.399], [4.091, 9.152, 9.327], [3.658, 7.841, 12.62], [8.556, 4.02, 8.405], [9.779, 0.637, 7.593], [5.865, 1.266, 12.296], [9.39, 6.557, 12.456], [2.232, 6.563, 5.587], [0.082, 2.159, 10.153], [5.314, 5.336, 9.534], [9.462, 9.188, 11.942], [8.31, 3.211, 9.778], [10.127, 7.749, 11.654], [7.074, 5.351, 5.157], [8.817, 5.601, 8.728], [9.323, 3.542, 12.235], [9.993, 3.36, 5.92], [0.504, 5.014, 10.025], [2.268, 1.203, 11.021], [3.708, 4.437, 5.632], [0.599, 10.139, 9.526], [3.584, 1.677, 6.24], [1.536, 3.646, 12.004], [7.146, 3.866, 5.826], [2.941, 3.943, 9.825], [2.835, 8.387, 10.051], [8.443, 9.973, 9.614], [2.582, 7.597, 11.462], [5.812, 2.971, 5.596], [10.429, 7.576, 19.105], [0.704, 6.726, 23.79], [7.707, 6.726, 23.783], [4.206, 0.107, 22.312], [5.956, 2.772, 23.413], [7.706, 0.109, 22.314], [5.956, 4.242, 22.02], [9.458, 6.771, 21.827], [9.455, 2.772, 23.419], [4.756, 8.351, 19.585], [4.512, 2.698, 17.252], [0.735, 2.267, 19.26], [3.766, 7.906, 17.683], [5.957, 6.77, 21.827], [9.457, 4.243, 22.028], [2.477, 4.728, 19.12], [2.519, 9.334, 18.509], [5.518, 0.66, 17.645], [7.035, 7.522, 16.688], [7.707, 5.357, 22.31], [7.702, 3.92, 23.84], [7.625, 3.078, 20.562], [0.706, 5.359, 22.315], [9.404, 4.962, 13.603], [5.862, 3.742, 15.946], [7.784, 5.079, 14.805], [0.26, 2.799, 17.239], [2.427, 0.954, 19.443], [8.35, 8.865, 16.118], [7.075, 8.377, 18.606], [2.453, 1.523, 21.83], [2.455, 9.495, 22.029], [9.034, 1.975, 19.782], [0.728, 5.181, 20.204], [6.238, 3.284, 18.257], [0.704, 0.11, 22.315], [5.958, 1.52, 21.83], [4.089, 7.941, 14.511], [2.452, 6.774, 21.832], [0.971, 4.766, 17.645], [4.206, 5.358, 22.311], [2.659, 6.724, 18.936], [4.208, 6.724, 23.785], [5.422, 6.531, 17.725], [9.455, 9.494, 22.024], [4.207, 3.917, 23.838], [4.269, 0.298, 20.199], [5.957, 9.492, 22.023], [5.989, 10.052, 19.251], [3.772, 2.821, 19.469], [7.691, 5.779, 20.121], [0.705, 1.477, 23.79], [0.534, 5.364, 14.584], [9.539, 5.778, 19.164], [2.456, 2.771, 23.415], [7.617, 0.35, 20.162], [7.704, 9.168, 23.84], [0.703, 9.169, 23.841], [8.263, 5.986, 17.407], [5.877, 6.934, 14.862], [1.535, 8.271, 19.892], [2.455, 8.022, 23.417], [4.207, 9.166, 23.839], [0.706, 3.92, 23.843], [2.9, 7.134, 16.045], [7.706, 1.477, 23.789], [4.598, 5.167, 20.151], [4.205, 1.475, 23.784], [2.456, 4.244, 22.026], [9.455, 1.523, 21.833], [5.956, 8.02, 23.413], [9.455, 8.021, 23.413], [1.724, 1.397, 13.539], [1.667, 3.065, 15.742], [3.458, 4.402, 17.349], [6.098, 3.936, 12.727], [9.177, 3.765, 18.515], [2.173, 5.051, 15.647], [3.741, 5.316, 14.387], [8.966, 1.248, 17.929], [0.291, 0.737, 16.123], [5.988, 6.766, 19.66], [2.68, 1.472, 17.527], [6.969, 9.504, 11.699], [5.719, 4.953, 14.374], [2.209, 0.967, 15.4], [8.879, 0.241, 16.235], [5.696, 3.229, 20.169], [7.28, 0.861, 15.298], [9.252, 3.157, 15.946], [4.228, 1.734, 15.44], [5.442, 0.156, 15.461], [5.284, 8.787, 16.399], [3.233, 9.726, 15.259], [7.755, 4.062, 16.819], [0.91, 10.244, 20.237]]}, "structure_after_r2SCAN": {"cell_angstrom": [10.5, 10.5, 29.0], "elements": "Si Si Si Si O Si O O O O O O O O Si O Si O O O O Si Si O Si O Si Si O Si O Si O O Si O O Si Si O Si O O O Si O Si O O O O O O O O Si O O O Si O O O O O O Si O O O Si O O O O Hf Hf Hf O O Hf O Hf O Hf O O Hf O O Hf Hf O O Hf Hf O O Hf Hf O O O O Hf O O Hf O Hf O O Hf O O O O O O O Hf O O O O Hf Hf O O O O O Hf Hf O O O O O O O O Hf Hf O O O O O Zr O O O Sn O O Sn Zr Sn Sn O O O Zr O O Zr O", "tags": "101101010100101010011001100100000010100100011100110111110010110101011110122222222111122111122121111111221112212121212212111211212211122212122222111111111111111111111111", "positions_angstrom": [[5.535, 10.285, 11.861], [0.029, 0.477, 6.148], [2.356, 2.272, 12.227], [1.266, 1.129, 9.748], [0.359, 4.674, 5.509], [9.229, 2.537, 10.95], [9.82, 3.483, 7.531], [8.616, 1.152, 11.55], [0.684, 6.24, 7.719], [5.081, 9.839, 13.396], [0.181, 1.954, 5.497], [3.672, 9.9, 7.8], [10.204, 7.471, 9.993], [10.15, 7.222, 5.52], [4.504, 3.935, 9.394], [7.643, 7.976, 5.598], [10.304, 6.135, 9.074], [6.54, 6.491, 7.396], [8.519, 3.264, 5.228], [4.673, 10.125, 10.484], [2.556, 6.07, 11.184], [5.299, 6.483, 8.408], [2.772, 0.63, 7.199], [3.85, 2.809, 12.511], [8.361, 10.102, 11.202], [7.267, 3.893, 7.45], [9.726, 9.904, 8.669], [5.339, 2.797, 11.899], [4.418, 3.445, 7.9], [9.18, 8.419, 6.025], [9.658, 9.838, 5.349], [4.358, 3.107, 6.329], [4.987, 6.878, 5.317], [2.139, 1.494, 8.427], [1.874, 4.694, 10.761], [1.559, 10.446, 6.357], [1.185, 8.072, 12.067], [0.732, 6.16, 6.089], [6.57, 6.749, 5.808], [5.204, 8.006, 8.999], [3.713, 6.039, 5.98], [9.44, 8.628, 7.644], [3.912, 6.239, 7.584], [5.301, 2.876, 10.293], [4.092, 9.159, 9.261], [3.748, 7.985, 12.384], [8.556, 4.02, 8.405], [9.779, 0.637, 7.593], [5.908, 1.327, 12.229], [9.493, 6.5, 12.371], [2.232, 6.563, 5.587], [0.094, 2.157, 10.144], [5.317, 5.346, 9.543], [9.414, 9.14, 11.929], [8.314, 3.199, 9.776], [10.164, 7.746, 11.62], [7.074, 5.351, 5.157], [8.817, 5.601, 8.728], [9.376, 3.502, 12.222], [9.993, 3.36, 5.92], [0.496, 4.988, 9.995], [2.315, 1.241, 10.971], [3.708, 4.437, 5.632], [0.589, 10.142, 9.54], [3.584, 1.677, 6.24], [1.557, 3.686, 12.002], [7.146, 3.866, 5.826], [2.961, 3.97, 9.841], [2.803, 8.42, 9.931], [8.432, 9.967, 9.596], [2.572, 7.667, 11.356], [5.812, 2.971, 5.596], [10.461, 7.954, 18.659], [0.782, 7.156, 23.417], [7.785, 7.155, 23.41], [4.285, 0.537, 21.939], [6.034, 3.201, 23.04], [7.784, 0.538, 21.941], [6.034, 4.672, 21.647], [9.536, 7.2, 21.454], [9.533, 3.201, 23.046], [4.806, 8.766, 19.166], [4.623, 2.992, 16.936], [0.75, 2.548, 18.899], [3.809, 8.475, 17.228], [6.036, 7.199, 21.454], [9.535, 4.672, 21.656], [2.641, 5.199, 18.748], [2.526, 9.77, 18.191], [5.652, 0.923, 17.302], [7.159, 7.793, 16.344], [7.785, 5.786, 21.937], [7.78, 4.349, 23.467], [7.724, 3.502, 20.225], [0.785, 5.788, 21.942], [9.599, 4.917, 13.571], [5.99, 3.938, 15.62], [7.888, 5.28, 14.58], [0.445, 3.169, 16.898], [2.487, 1.293, 19.159], [8.525, 9.15, 15.867], [7.187, 8.724, 18.307], [2.531, 1.952, 21.457], [2.533, 9.925, 21.656], [9.098, 2.381, 19.401], [0.839, 5.638, 19.82], [6.342, 3.576, 17.946], [0.782, 0.539, 21.943], [6.036, 1.949, 21.457], [4.261, 8.034, 14.254], [2.53, 7.203, 21.459], [1.188, 5.069, 17.273], [4.284, 5.787, 21.938], [2.746, 7.186, 18.516], [4.286, 7.154, 23.412], [5.512, 6.917, 17.348], [9.533, 9.923, 21.651], [4.285, 4.346, 23.465], [4.368, 0.7, 19.844], [6.035, 9.921, 21.65], [6.102, 10.4, 18.938], [3.874, 3.224, 19.169], [7.736, 6.18, 19.778], [0.784, 1.906, 23.417], [0.746, 5.651, 14.346], [9.566, 6.17, 18.837], [2.534, 3.2, 23.043], [7.739, 0.754, 19.797], [7.783, 9.597, 23.467], [0.781, 9.598, 23.468], [8.329, 6.242, 17.09], [6.108, 7.171, 14.514], [1.554, 8.599, 19.496], [2.533, 8.451, 23.044], [4.285, 9.596, 23.466], [0.784, 4.349, 23.47], [3.055, 7.307, 15.782], [7.784, 1.906, 23.416], [4.662, 5.601, 19.792], [4.283, 1.904, 23.412], [2.534, 4.673, 21.654], [9.534, 1.952, 21.46], [6.035, 8.449, 23.04], [9.533, 8.45, 23.04], [1.826, 1.39, 13.448], [1.876, 3.296, 15.435], [3.659, 4.725, 17.031], [6.19, 4.011, 12.52], [9.333, 4.166, 18.181], [2.378, 5.298, 15.318], [3.972, 5.682, 14.04], [8.834, 1.828, 17.463], [0.391, 1.04, 16.008], [6.029, 7.168, 19.266], [2.808, 1.829, 17.279], [6.931, 9.533, 11.649], [5.905, 5.18, 14.06], [2.345, 1.086, 15.306], [8.99, 0.525, 15.989], [5.788, 3.603, 19.835], [7.466, 1.128, 14.93], [9.53, 3.635, 15.514], [4.322, 1.91, 15.167], [5.64, 0.436, 15.143], [5.516, 9.065, 16.01], [3.308, 9.803, 15.41], [7.896, 4.281, 16.513], [0.944, 10.594, 19.902]]}, "run_times": ["melt and quench of 2 cells with the learned potential PET-MAD, 64 runs (168 atoms): 2,034 to 7,077 s each on 4 vCPUs (AMD EPYC, Intel Xeon).", "r²SCAN relaxation, 127 runs (168 atoms): 129 to 1,223 s each on 16 vCPUs (AMD EPYC, Intel Xeon).", "HSE06 single point, 4 runs (168 atoms): 592 to 696 s each on 16 vCPUs (AMD EPYC, Intel Xeon)."]}